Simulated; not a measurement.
{"formula": "Hg3PuO2F6", "space_group": "Cmmm", "property": "band gap", "method": {"name": "HSE06, without phonons or spin–orbit coupling", "program": "dft", "known_error": "We have no test on such magnets, and in our tests on four magnetic dioxides of actinides HSE06 missed the measured gap by 0.3 eV on average."}, "notes": ["Spin–orbit coupling, which is left out, splits a partly filled f shell, and may change this gap markedly.", "The remaining notes are on the crystal's structure and ground state.", "A partly filled 5f shell has several states in r²SCAN, and a calculation can end in one that is up to 0.1 eV per atom above the lowest, with another gap and another ranking of the magnetic orders.", "r²SCAN puts the filled 5f levels of plutonium too high and the empty ones too low, so the real gap may be much wider than r²SCAN's, as it was by 1.5 to 2 eV in our tests of three dioxides.", "r²SCAN+rVV10 can choose the wrong magnetic order, or give one to a crystal that really has none."], "caution": "The crystal's structure or ground state is in some doubt; see the notes after the results.", "structure": {"cell": {"a": 7.302, "b": 12.142, "c": 4.108}, "sites": [["Hg", "2a", 0, 0, 0], ["Hg", "4e", 0.25, 0.25, 0], ["Pu", "2c", 0.5, 0, 0.5], ["O", "4i", 0, 0.1655, 0], ["F", "4i", 0, 0.4028, 0], ["F", "8q", 0.2257, 0.3845, 0.5]], "relaxed_in": "r²SCAN+rVV10", "starting_structure": "a calculated one from the Alexandria database"}, "values": {"band_gap_eV": 2.51, "gap_type": "direct", "valence_top_at": "Γ", "conduction_bottom_at": "Γ", "least_direct_gap_eV": 2.51, "band_gap_with_spin_orbit_eV": null}, "ground_state": {"method": "r²SCAN+rVV10", "program": "dft", "energy_above_hull_meV_per_atom": 0, "band_gap_eV": 1.19, "band_gap_with_spin_orbit_eV": 1.05, "magnetic_order": "ferromagnetic", "kind_of_order_is_decided_in_this_method": false}, "notes_on_the_results": {"notes": ["Both edges belong to the majority spin.", "HSE06 with spin–orbit coupling isn't set up here for magnets. The change that the coupling makes in r²SCAN+rVV10 would leave a gap of 2.38 eV, but what it does to this partly filled shell there needn't hold in HSE06.", "The remaining notes are on the crystal's structure and ground state.", "The crystal's relaxation began in space group C2/m with 12 atoms in the primitive cell, and ended within 0.03 Å of the higher symmetry of space group Cmmm.", "The crystal's strongest bonds, judged by their lengths, formed layers before its relaxation, and now form a three-dimensional network.", "The ground state's moments on plutonium are the spins alone, without the orbital moments that spin–orbit coupling brings. The real moments on plutonium, and their order, may be quite different, or they may vanish.", "The magnetic order is undecided, since the lowest states are too close to rank with confidence."]}, "run_times": {"this_property": ["HSE06 single point with band energies, 2 runs (12 atoms, 36 k-points, bands at 10 k-points, spin-polarised): 4.2 to 4.5 min each on 16 vCPUs (Intel Xeon).", "PBEsol+U single point, 2 runs (12 atoms, 12 k-points, spin-polarised): 7 to 9 s each on 4 vCPUs (Intel Xeon).", "PBEsol+U search for the lowest filling of the orbitals (12 atoms, 12 k-points, spin-polarised, light settings): 91 s on 4 vCPUs (Intel Xeon).", "Together these used 2.4 vCPU-hours."]}}